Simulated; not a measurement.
{"formula": "Cu2ZnGeSe4", "space_group": "I-42m", "property": "an insulator's quasiparticle gap, as photoemission measures it", "method": {"name": "G₀W₀, starting from the crystal as relaxed in HSE06", "program": "dft", "settings": {"start": "r²SCAN"}, "as_run": ["G₀W₀ from r²SCAN, by the DFT code, on the structure that HSE06 relaxed in the DFT code, with the screening's full dependence on frequency and without spin–orbit coupling or phonons."], "by_quantity": ["band gap, least direct gap: G₀W₀ from r²SCAN"], "in_general": "One step of many-body perturbation theory corrects a starting functional's band edges for screened exchange and correlation. Excitons, phonons and spin–orbit coupling, which usually lower absorption edges, are left out. Started from r²SCAN it averaged 0.1 eV above 24 simple solids' measured gaps, and started from HSE06 0.3, scattering by 0.2. Those tests extrapolated the basis, where this calculation takes the DFT code's correction for it, and their errors needn't hold where compact d or f levels form a band edge. The DFT code calculates the quasiparticle levels. Our own scripts extrapolate them in k-points, apply the DFT code's correction for the incomplete basis, interpolate the corrections onto the crystal's denser bands, and for heavy atoms may estimate spin–orbit coupling from its effect in r²SCAN."}, "caution": "Some of these results are doubtful; see the notes after them.", "values": {"band_gap_by_G₀W₀_from_r²SCAN_in_eV": 0.69, "least_direct_gap_by_G₀W₀_from_r²SCAN_in_eV": 0.69, "excess_of_the_least_direct_gap_over_the_band_gap_by_G₀W₀_from_r²SCAN_in_eV": 0}, "structure": {"cell": {"a": 5.601, "c": 11.276}, "sites": [["Cu", "4d", 0, 0.5, 0.25], ["Zn", "2a", 0, 0, 0], ["Ge", "2b", 0, 0, 0.5], ["Se", "8i", 0.2421, 0.2421, 0.3731]], "relaxed_in": "HSE06", "starting_structure": "a calculated one from the Materials Project"}, "notes_on_the_results": {"notes": ["G₀W₀ from r²SCAN, by the DFT code, on the structure that HSE06 relaxed in the DFT code, with the screening's full dependence on frequency and without spin–orbit coupling or phonons.", "Band gap by G₀W₀: 0.69 eV, direct, at Γ.", "In r²SCAN, G₀W₀'s two edge states lie 0.14 eV apart. With bare exact exchange in place of r²SCAN's exchange and correlation they would lie 7.9 eV apart, so screening takes back 7.2 eV. The quasiparticles' weights Z are 0.65 at the top and 0.70 at the bottom.", "Convergence: 75 k-points, with the screening and the empty bands cut off at 100 eV, give an unconverged 0.39 eV between the final edge states. Extrapolating the mesh, from 32 and 75 points, changes that by +0.03 eV. The DFT code's own correction for the incomplete basis, taken from two further runs on that finer mesh, one without it and one with it and with the program's own choice of bands and screening cutoff, changes those states' separation by +0.27 eV. The numerical error is about ±0.25 eV, mostly from the basis. That error's share from the basis isn't measured for this crystal, but is taken as 40% of the correction, and at least 0.25 eV.", "So narrow a gap in r²SCAN screens too strongly, and one step of GW from it is unreliable. The compact d levels of Cu and Zn converge very slowly with the basis in GW, so where they form a band edge, the gap rests on the DFT code's correction for that basis, and may be off by a few tenths of an eV. But its accuracy isn't established for Zn, where the error may be larger. Spin–orbit coupling narrows r²SCAN's gap by 0.04 eV."], "on_the_method": {"caveats": ["So narrow a gap in r²SCAN screens too strongly, and one step of GW from it is unreliable. The compact d levels of Cu and Zn converge very slowly with the basis in GW, so where they form a band edge, the gap rests on the DFT code's correction for that basis, and may be off by a few tenths of an eV. But its accuracy isn't established for Zn, where the error may be larger.", "The numerical error is about ±0.25 eV, mostly from the basis. That error's share from the basis isn't measured for this crystal, but is taken as 40% of the correction, and at least 0.25 eV."], "uncertainty_of_the_calculation": {"band gap": "0.25 eV"}}}, "run_times": {"this_calculation": ["G₀W₀@r²SCAN quasiparticle energies with their ground state (8 atoms, 32 k-points, 466 bands, 100 eV screening cutoff): 40 s on 4 vCPUs (AMD EPYC).", "G₀W₀@r²SCAN quasiparticle energies with their ground state (8 atoms, 75 k-points, 466 bands, 100 eV screening cutoff): 22 s on 16 vCPUs (AMD EPYC).", "G₀W₀@r²SCAN quasiparticle energies without the basis correction, with their ground state (8 atoms, 75 k-points, 466 bands, 100 eV screening cutoff): 72 s on 4 vCPUs (Intel Xeon).", "G₀W₀@r²SCAN quasiparticle energies with the basis correction, with their ground state (8 atoms, 75 k-points, 309 bands, 100 eV screening cutoff): 64 s on 4 vCPUs (Intel Xeon).", "r²SCAN single point with band energies, 3 runs (8 atoms): from 9 s (147 k-points, bands at 1 k-point) to 10 s (147 k-points, bands at 12 k-points) on 4 vCPUs (AMD EPYC), summing to 28 s.", "r²SCAN single point (8 atoms, 245 k-points): 9 s on 4 vCPUs (AMD EPYC 9R45).", "r²SCAN+SOC single point with band energies (8 atoms, 75 k-points, with a search for the band edges over many further k-points): 20 s on 16 vCPUs (AMD EPYC).", "r²SCAN+SOC single point with band energies (8 atoms, 75 k-points, bands at 8 k-points): 27 s on 4 vCPUs (AMD EPYC).", "Together these used 27 vCPU-minutes."]}}